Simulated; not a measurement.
{"formula": "NaIn(TeO3)2", "space_group": "Pbca", "property": "the gap, split-off energies, and Rashba and valley splittings of an insulator", "method": {"name": "a study of the band edges with spin–orbit coupling, starting from the crystal as relaxed in r²SCAN", "program": "dft", "settings": {"functional": "r2SCAN"}, "run_in": "r²SCAN with spin–orbit coupling", "as_run": ["The DFT code calculated the crystal again in r²SCAN with spin–orbit coupling, self-consistently and with no atom moved."], "in_general": "The DFT code finds the band edges self-consistently with spin–orbit coupling, on the ground state's structure. A Rashba or other linear coefficient is half the slope at which the spins' branches part, from where time reversal joins them. In r²SCAN, split-off energies lie typically 5% under the measurements in Carrier and Wei (arXiv:cond-mat/0403409). One giant Rashba splitting matches Sakano's photoemission (arXiv:1205.3005). The gaps are too narrow. The DFT code gives the levels and spins. Our own scripts take their differences and slopes, and take the crystal field out of a split-off energy by Hopfield's model."}, "notes": ["The DFT code calculated the crystal again in r²SCAN with spin–orbit coupling, self-consistently and with no atom moved.", "The crystal has an inversion, which with time reversal keeps every level twofold, so no band's spins are split."], "values": {"band_gap_with_spin–orbit_coupling_in_r²SCAN_in_eV": 3.51, "split-off_energy_of_the_valence_edge_in_r²SCAN_in_eV": null, "spin_splitting_at_the_valence_edge_in_r²SCAN_in_meV": 0, "linear_coefficient_of_the_valence_edge's_spin_splitting_in_r²SCAN_in_eV_Å": 0, "share_of_Rashba's_pattern_in_the_valence_edge's_spins_in_r²SCAN_in_%": 0, "share_of_the_valence_edge's_spins_on_one_axis_in_r²SCAN_in_%": null, "overall_share_of_the_valence_edge's_spins_on_one_axis_in_r²SCAN_in_%": null, "split-off_energy_of_the_conduction_edge_in_r²SCAN_in_eV": null, "spin_splitting_at_the_conduction_edge_in_r²SCAN_in_meV": 0, "linear_coefficient_of_the_conduction_edge's_spin_splitting_in_r²SCAN_in_eV_Å": 0, "share_of_Rashba's_pattern_in_the_conduction_edge's_spins_in_r²SCAN_in_%": 0, "share_of_the_conduction_edge's_spins_on_one_axis_in_r²SCAN_in_%": null, "overall_share_of_the_conduction_edge's_spins_on_one_axis_in_r²SCAN_in_%": null, "valley_splitting_of_the_valence_edge_in_r²SCAN_in_meV": 0}, "structure": {"cell": {"a": 8.314, "b": 13.644, "c": 10.667}, "sites": [["Na", "8c", 0.1072, 0.1423, 0.2675], ["In", "8c", 0.2055, 0.0136, 0.0031], ["Te", "8c", 0.0305, 0.0813, 0.7183], ["Te", "8c", 0.1529, 0.745, 0.0176], ["O", "8c", 0.001, 0.5134, 0.6269], ["O", "8c", 0.0989, 0.7329, 0.6837], ["O", "8c", 0.1047, 0.5325, 0.1338], ["O", "8c", 0.1594, 0.1683, 0.0463], ["O", "8c", 0.1839, 0.5555, 0.8304], ["O", "8c", 0.236, 0.1385, 0.4757]], "relaxed_in": "r²SCAN", "starting_structure": "a measured one from the Crystallography Open Database"}, "notes_on_the_results": {"notes": ["Band gap with the coupling: 3.51 eV, direct, at Γ, against 3.55 eV without it.", "Without the coupling, neither edge is a threefold level that lies clear of the other bands, so no split-off energy is given."]}, "run_times": {"this_calculation": ["r²SCAN+SOC single point with band energies (80 atoms, 12 k-points, with a search for the band edges over many further k-points): 2.9 min on 16 vCPUs (AMD EPYC)."]}}